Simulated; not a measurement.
{"formula": "NbMnFeSn", "space_group": "F-43m", "property": "magnetic ground state among collinear orders", "method": {"name": "r²SCAN", "program": "our DFT code", "known_error": "On metals of V to Ni other than oxides and halides in our tests, it told rightly whether a magnet has a net moment or is an antiferromagnet in 82 of 96, made strong magnets' net moments 14% too large on average, and gave moments to 13 of 22 that have no magnetic order. Its competing phases and elements may have used any of our builds. Put on one zero, their energies agreed within 0.13 meV per atom in nine of ten, but about one magnetic run in fifty ended in another state."}, "notes": ["The moments are spins alone, and a site's is that within a sphere whose radius is about 0.4 of its atom's shortest bond.", "The values with spin–orbit coupling rest on a further run, with no atom moved and the spins started along c. All the others leave it out.", "r²SCAN puts the magnetic metals Cr, Fe and Co too low in energy beside many of their compounds, so one that has been made can seem unstable, most of all where that element is among its competing phases.", "Plain r²SCAN's moments in the antiferromagnetic metals that we tested were about right where the measured ones are large, but 1 to 2 μB too high where those are about 2 μB or less. Plain r²SCAN also gives moments, small or large, to many metals that have no magnetic order."], "caution": "Some of these results are doubtful; see the notes after them.", "structure": {"cell": {"a": 6.283}, "sites": [["Nb", "4a", 0, 0, 0], ["Mn", "4c", 0.25, 0.25, 0.25], ["Fe", "4d", 0.75, 0.75, 0.75], ["Sn", "4b", 0.5, 0.5, 0.5]], "relaxed_in": "r²SCAN", "starting_structure": "a calculated one from the Alexandria database"}, "values": {"magnetic_order": "antiferromagnetic", "kind_of_order_is_decided_in_this_method": true, "net_moment_μB_per_formula_unit": 0.0, "site_moments_μB": {"Mn": [2.94, -2.94], "Fe": [2.44, -2.44]}, "with_spin_orbit": {"sizes_of_spin_moments_μB": {"Mn": 2.94, "Fe": 2.43}}, "without_it_on_the_same_k_points": {"sizes_of_spin_moments_μB": {"Mn": 2.94, "Fe": 2.44}}, "list_of_orders": [{"order": "the ground state's order (spins opposed in 1/3 of the Fe–Mn pairs at 3.17 Å and 2/3 of the Mn–Mn pairs at 4.48 Å)", "energy_meV_per_magnetic_atom": -6.0}, {"order": "parallel spins on Mn and Fe with Nb opposed", "energy_meV_per_magnetic_atom": 0}, {"order": "spins opposed in 1/6 of the Fe–Mn pairs at 3.17 Å and 1/3 of the Mn–Mn pairs at 4.48 Å", "energy_meV_per_magnetic_atom": 6.1}, {"order": "Fe opposed to Mn (spins opposed in all of the Fe–Mn pairs at 3.17 Å and none of the Mn–Mn pairs at 4.48 Å) (1.8 μB on Fe)", "energy_meV_per_magnetic_atom": 292}]}, "ground_state": {"method": "r²SCAN", "program": "our DFT code", "energy_above_hull_meV_per_atom": 110}, "repeats": [{"of": "relaxation and ground state", "report": ["VASP relaxed NbMnFeSn again in r²SCAN, from our DFT code's structure but with its own starting spins, with VASP's own PAW files and energies of the elements. Our DFT code's values are in brackets.", "It has space group F-43m, with a = 6.285 Å (6.283 Å).", "Formation energy: 0.001 eV per atom (−0.003).", "Volume: 15.52 Å³ per atom (15.50).", "Gap: 0.00 eV (0.00).", "Net moment: 0.00 μB per formula unit (0.00).", "Largest site moment: 2.95 μB (2.94).", "Magnetism: antiferromagnetic, with no net moment. Spins are opposed in 1/3 of the Fe–Mn pairs at 3.14 Å and in 2/3 of the Fe–Fe pairs at 4.44 Å. The spins form alternating (100) layers, 3.1 Å apart. The moments within atomic spheres, whose radii are about 0.4 of each atom's shortest bond and so grow with it, are Mn ±2.95, Fe ±2.44 μB.", "This is the lowest state found from 12 collinear starts. On the structure relaxed from parallel spins, rougher runs with fewer k-points give the states these energies in meV per Mn or Fe atom, by the share of pairs that are opposed: this order (1/3 of Fe–Mn at 3.17 Å and 2/3 of Mn–Mn at 4.48 Å), −2.1; parallel on Mn and Fe with Nb opposed, 0; 1/6 of Fe–Mn at 3.17 Å and 1/3 of Mn–Mn at 4.48 Å, +5.8; Fe opposed to Mn (all of Fe–Mn at 3.17 Å and none of Mn–Mn at 4.48 Å) (1.8 μB on Fe), +294. With each relaxed and with the full k-points, this state lies 12.3 meV per Mn or Fe atom below the state whose large Mn and Fe spins are parallel. The list leaves out further states, from +32 up.", "This order strains the crystal by up to 0.6%, which is averaged out in the structure above."], "run_times": {"this_calculation": ["VASP, r²SCAN single point, 12 runs (spin-polarised, light settings): from 48 s (4 atoms, 4×4×4 k-mesh) to 85 min (16 atoms, 128 k-points) on 4 vCPUs, summing to 3.6 h.", "VASP, r²SCAN single point, 3 runs (spin-polarised): from 22 min (8 atoms, 864 k-points) to 1.8 h (16 atoms, 128 k-points, light settings) on 16 vCPUs, summing to 3.0 h.", "The learned potential PET-OMat, finite-difference Hessian to precondition DFT's relaxation, 4 runs: from 8 s (4 atoms) to 12 s (16 atoms) on 4 vCPUs (AMD EPYC), summing to 40 s.", "VASP, r²SCAN relaxation (4 atoms, 7×7×7 k-mesh, spin-polarised, 3 steps): 4.5 min on 4 vCPUs (Intel Xeon).", "VASP, r²SCAN relaxation, 3 runs (spin-polarised): from 7.3 min (4 atoms, 12×12×12 k-mesh, 3 steps) to 4.6 h (16 atoms, 90 k-points, 9 steps) on 16 vCPUs (AMD EPYC), summing to 5.7 h.", "VASP, r²SCAN single point with band energies (8 atoms, 864 k-points, bands at 100 k-points, spin-polarised): 26 min on 16 vCPUs (AMD EPYC).", "Together these used 161 vCPU-hours."]}}], "notes_on_the_results": {"notes": ["By their coarse meshes of k-points, the list's energies can be several meV off.", "Spins are opposed in 1/3 of the Fe–Mn pairs at 3.14 Å and in 2/3 of the Fe–Fe pairs at 4.44 Å. The spins form alternating (100) layers, 3.1 Å apart.", "This is the lowest state found from 12 collinear starts. The list's distances and energies, per Mn or Fe atom, are from rougher runs with fewer k-points, on the structure relaxed from parallel spins. With the two compared states relaxed and with the full k-points, this state lies 14.3 meV per Mn or Fe atom below the state whose large Mn and Fe spins are parallel. The list leaves out further states, from +30 up.", "In its magnetic order, a distortion strains the crystal by up to 0.8%, which is averaged out in the structure that is given."]}}